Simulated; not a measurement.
{"formula": "CsGa(SeO3)2", "space_group": "C2/m", "property": "large polarons", "method": {"name": "r²SCAN, by Fröhlich's model and Feynman's solution of it, from the band masses, the Born charges and the vibrations at Γ", "program": "dft", "known_error": "In our tests on six simple semiconductors and halides, the electrons' coupling lay within 20% of the value that follows from measurements in five (listed by Devreese, arXiv:cond-mat/0004497) and was half of it in CuCl (whose measured phonon we took from memory), and holes, edges of d or f bands and compounds of Pb, Bi or Po weren't tested."}, "notes": ["Spin–orbit coupling is left out. Where an edge is made of the levels of Se, other than s levels, it can change that carrier's mass severalfold, and the other values change with the mass.", "Masses are in electron masses, at the polar phonons' energy from each band edge, and α is the Fröhlich coupling. The model leaves out short-range forces, which can trap a carrier whatever its α.", "Here k is in the reciprocal vectors of the cell that is given.", "The remaining notes are on the crystal's structure and ground state.", "The gap in r²SCAN is typically 20 to 30% too narrow, by our tests."], "caution": "Some of these results are doubtful; see the notes after them.", "structure": {"cell": {"a": 13.901, "b": 5.495, "c": 18.398, "beta": 107.7}, "sites": [["Cs", "2a", 0, 0, 0], ["Cs", "2d", 0, 0.5, 0.5], ["Cs", "4i", 0.0495, 0, 0.7073], ["Ga", "4i", 0.299, 0, 0.6347], ["Ga", "4i", 0.3433, 0, 0.1279], ["Se", "4i", 0.2061, 0, 0.4543], ["Se", "4i", 0.2359, 0, 0.9445], ["Se", "4i", 0.2418, 0, 0.2666], ["Se", "4i", 0.4454, 0, 0.8196], ["O", "4i", 0.1799, 0, 0.5396], ["O", "4i", 0.346, 0, 0.018], ["O", "4i", 0.3449, 0, 0.2355], ["O", "4i", 0.4207, 0, 0.7229], ["O", "8j", 0.0344, 0.2763, 0.8479], ["O", "8j", 0.1332, 0.242, 0.4109], ["O", "8j", 0.2258, 0.2595, 0.6721], ["O", "8j", 0.2429, 0.26, 0.1076]], "relaxed_in": "r²SCAN", "starting_structure": "a measured one from the Crystallography Open Database"}, "values": {"electron_frohlich_coupling": null, "electron_polaron_binding_meV": null, "electron_polaron_mass_m_e": null, "hole_frohlich_coupling": null, "hole_polaron_binding_meV": null, "hole_polaron_mass_m_e": null, "mean_longitudinal_polar_phonon_meV": null}, "ground_state": {"method": "r²SCAN", "program": "dft", "energy_above_hull_meV_per_atom": 0, "magnetic_order": "none"}, "notes_on_the_results": {"notes": ["A polar vibration is so soft that the coupling depends on small errors in the forces. The lowest polar one lies at 16 cm⁻¹, and its kinetic energy is 89% Cs. Adding (2.5 meV)² to the square of each vibration's energy changes the coupling by more than our limit of 8%.", "ε∞ is 3.05 and ε₀ is 9.21, and 1/ε∞ − 1/ε₀, as a mean over directions, is 0.215. The longitudinal polar modes that screen most lie between 5 and 98 meV. One mean stands for them only roughly. Of all this, only ε∞ counts as a value.", "Electrons, at Γ: the conductivity mass is 0.35, and α uses ⟨√m⟩² = 2.9. Summed over the polar modes, α is 9.64, and with a mean phonon of 29 meV the length √(ħ/2mω) is 6.8 Å. The polaron is bound by 364 meV, and its mass is 1.8. With the band's anisotropy, the coupling is taken to add to the polaron's mass as α = 5.55 would in a round band. By direction and band, the masses run from about 0.61 to 26 or more, so one mass stands for them only roughly. The polaron's binding and mass are unsure, since so strongly coupled a carrier may well trap itself and hop, which a large polaron's model doesn't describe. None of these numbers for the electrons counts as a value, since they rest on that soft vibration, and since in some directions their band turns back short of the energy at which its mass is fitted, which can make the conductivity mass several times too light.", "Holes, at the zone-boundary point k = (1, 0, 0): the conductivity mass is 2.7, and α uses ⟨√m⟩² = 3.8. Summed over the polar modes, α is 10.88, and with a mean phonon of 29 meV the length √(ħ/2mω) is 5.9 Å. The polaron is bound by 442 meV, and its mass is 790. With the band's anisotropy, the coupling is taken to add to the polaron's mass as α = 12.10 would in a round band. By direction and band, the masses run from about 2.0 to 24 or more, so one mass stands for them only roughly. The polaron's binding and mass are unsure, since so strongly coupled a carrier may well trap itself and hop, which a large polaron's model doesn't describe. None of these numbers for the holes counts as a value, since they rest on that soft vibration, and since in r²SCAN another valley at a point near k = (0, 0.22, 0), or a flat stretch of the band, lies within 0.05 eV of their edge, and the model leaves that out.", "The lowest vibration at Γ, at 16 cm⁻¹, is too near zero to tell whether the crystal would distort."]}, "run_times": {"this_property": ["r²SCAN DFPT Γ-point phonons, permittivity and Born charges with their ground state (40 atoms, 15 k-points, further k-points of its own for the field's response): 4.0 min on 16 vCPUs (Intel Xeon).", "r²SCAN single point with band energies, 5 runs (40 atoms, 15 k-points): from 16 s (bands at 23 k-points) to 75 s (bands at 105 k-points) on 16 vCPUs (Intel Xeon), summing to 3.7 min.", "Together these used 2.0 vCPU-hours."]}}